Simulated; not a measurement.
{"formula": "La(H2PO2)3", "space_group": "P-1", "property": "surface energy and band edges", "of": {"face": "(0 0 1)", "termination": "H2P, with O at 0.20 Å beneath it as cut"}, "method": {"name": "r²SCAN on a slab, with HSE06 for the band edges that are marked so", "program": "dft", "known_error": "In our tests on ten faces, ionisation energies were on average 0.4 eV off in HSE06 and 0.8 in r²SCAN, and up to 1.1 and 1.7 too low (MgO), and seven faces' affinities 0.3 and 0.4 eV off on average, and up to 0.9 and 1.2; the surface energy is untested."}, "notes": ["The cut breaks 4.4 P–O (1.51 Å) bonds per nm², for the two new faces together.", "The slab is bare and stoichiometric. A learned potential (PET-OMat) chose its cut and starting positions, from which r²SCAN relaxed it, with its middle held. A reconstruction may have been missed.", "The remaining notes are on the crystal's structure and ground state.", "The gap in r²SCAN is typically 20 to 30% too narrow, by our tests."], "caution": "Some of these results are doubtful; see the notes after them.", "structure": {"cell": {"a": 6.783, "b": 7.097, "c": 8.862, "alpha": 82.21, "beta": 74.59, "gamma": 71.83}, "sites": [["La", "2i", 0.2288, 0.4203, 0.1441], ["H", "2i", 0.1241, 0.8469, 0.6756], ["H", "2i", 0.1551, 0.9366, 0.8975], ["H", "2i", 0.2927, 0.8232, 0.3349], ["H", "2i", 0.2966, 0.4121, 0.5577], ["H", "2i", 0.3334, 0.0917, 0.5604], ["H", "2i", 0.399, 0.1401, 0.8107], ["P", "2i", 0.1784, 0.2785, 0.5628], ["P", "2i", 0.2204, 0.7756, 0.802], ["P", "2i", 0.3969, 0.8624, 0.1792], ["O", "2i", 0.0166, 0.2873, 0.7191], ["O", "2i", 0.0951, 0.3086, 0.4165], ["O", "2i", 0.1245, 0.612, 0.893], ["O", "2i", 0.2814, 0.0651, 0.1198], ["O", "2i", 0.4271, 0.6875, 0.0834], ["O", "2i", 0.4601, 0.7159, 0.7403]], "relaxed_in": "r²SCAN", "starting_structure": "a measured one from the Crystallography Open Database", "slab": {"atoms": 96, "thickness_A": 25.6, "surface_cell": {"a": 6.78, "b": 7.1, "gamma": 71.8}}}, "values": {"surface_energy_J_per_m2": 0.2, "ionisation_energy_eV": 6.9, "electron_affinity_eV": 1.37, "ionisation_energy_hse06_eV": 7.58, "electron_affinity_hse06_eV": 0.58, "gap_at_face_eV": 5.53, "tensile_surface_stress_averaged_over_directions_N_per_m": 0.2, "outer_atoms_move_out_from_slab_middle_A": {"H": {"least": 0.17, "greatest": 1.02}, "P": -0.08}}, "ground_state": {"method": "r²SCAN", "program": "dft", "energy_above_hull_meV_per_atom": 48, "magnetic_order": "none"}, "notes_on_the_results": {"notes": ["Relaxing forms new P–O bonds of 1.51 Å in place of severed ones.", "It moves H atoms by up to 2.3 Å, so the values are of a face that has rearranged, and may no longer end as it was cut.", "Another cut of this face gives 0.29 J/m²."]}, "run_times": {"this_property": ["The learned potential PET-OMat, first guess at the structure, which DFT may not use (32 atoms): 10 s on 4 vCPUs (AMD EPYC).", "The learned potential PET-OMat, screening and relaxations of candidate slabs, 4 runs: from 5.0 min (at most 128 atoms, 1 face) to 28 min (at most 128 atoms, 16 faces) on 16 vCPUs, summing to 49 min.", "r²SCAN relaxation in a fixed cell, 8 runs (cell with vacuum): from 17 s (64 atoms, 6 k-points, 7 steps) to 74 s (96 atoms, 6 k-points, 7 steps) on 16 vCPUs, summing to 5.6 min.", "r²SCAN single point, 15 runs: from 6 s (32 atoms, 36 k-points) to 50 s (96 atoms, 9 k-points, cell with vacuum) on 16 vCPUs (Intel Xeon), summing to 5.1 min.", "r²SCAN single point with band energies, 4 runs (96 atoms, 9 k-points, cell with vacuum): from 48 s to 88 s (both of those: bands at 20 k-points) on 16 vCPUs (Intel Xeon), summing to 4.2 min.", "r²SCAN single point with band energies, 2 runs (32 atoms, 18 k-points, bands at 1 k-point): 20 s each on 4 vCPUs (Intel Xeon).", "HSE06 single point with band energies (32 atoms, 18 k-points, bands at 2 k-points): 16 s on 16 vCPUs (Intel Xeon).", "HSE06 single point, 4 runs (64 atoms, 4 k-points, cell with vacuum): 47 to 96 s each on 16 vCPUs (Intel Xeon), summing to 4.5 min.", "Together these used 18 vCPU-hours.", "These runs were for 4 cuts of its faces together."]}}